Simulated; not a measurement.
{"subject": "MgZnO₂ with Zr on 3.12% of the Zn sites (6.6×10²⁰ cm⁻³)", "series": ["Dopants on 3.12% of the Zn sites of MgZnO₂ (6.6×10²⁰ cm⁻³)", "Zr on Zn in MgZnO₂"], "host": {"name": "MgZnO₂", "space_group": "Pmc2_1", "conventional_vectors_ang": {"a": [-3.265, 0.0, 0.0], "b": [0.0, 5.614, 0.0], "c": [0.0, 0.0, -5.153]}, "about": "Its lattice was relaxed beforehand in our DFT code, with r²SCAN. It's an ordered model of an alloy whose real crystals are usually disordered.", "conduction_edge_at": "Γ", "valence_edge_at": "Γ"}, "cell": {"about": "One neutral dopant in a periodic cell with the undoped lattice, so the dopants form an ordered array, all of them substitutional, with no pairs, clusters or compensating defects. It doesn't show whether so much can be dissolved, or how much of it would be active in a real sample. In particular, one neutral dopant can't form a negative DX centre by taking another's electron.", "formula": "Mg32Zn31O64Zr", "nearest_dopants_apart_ang": 12.2, "vectors_ang": [[6.529, 0.0, 10.305], [6.529, 0.0, -10.305], [6.529, 11.228, 0.0]]}, "structure": {"method": "r²SCAN in VASP 6.6.1 (our patched build), on a k-mesh of 3×3×3, through Γ, with our own optimiser. PBEsol first relaxed 6 starts with no symmetry in a cell of 64 atoms: the dopant on its site, with its neighbours moved out or in, with a bond broken in either of two ways, and shaken. r²SCAN then relaxed the lowest few there, each with the symmetry that it nearly had, and the best once more with no symmetry and a bond stretched. That search was repeated in a cell of 32 atoms, where free electrons cost more, and its best form, if new, was tried too. The lowest, and up to five others that might be lower at this concentration, were then relaxed in this cell. A form with less symmetry is taken only if it's lower by about 0.03 eV. In r²SCAN, a dopant whose valence differs from the replaced atom's began with a moment, and unless one is given lost it, or was lower without it. A hybrid's own relaxation, which wasn't run, might trap a carrier that this leaves free. This form came from a start that we added for this case, in this cell. ", "known_error": "The search can miss a lower form for a dopant with two or more spare electrons. ", "site": "Zn site, beside 4 O", "point_group": "m", "keeps_the_site's_symmetry": true, "dopant's_move_ang": 0.28, "bonds_ang": ["O 1.990", "O 2.000", "O 2.000", "O 2.068", "O 2.280"], "the_replaced_atom's_bonds_ang": ["O 1.972", "O 1.983", "O 1.983", "O 1.991"], "atoms_near_the_dopant_ang": ["Zr 0.000 0.000 0.000", "O 0.000 1.973 0.258", "O -1.702 -1.005 0.305", "O 1.702 -1.005 0.305", "O 0.000 -0.037 -2.067", "O 0.000 -0.029 2.280", "Mg -1.717 -0.979 2.364", "Mg 1.716 -0.979 2.364", "Zn 0.000 1.952 2.433", "Mg -1.685 2.880 -0.294", "Mg 1.685 2.880 -0.294", "Mg -1.670 -2.924 -0.294", "Mg 1.670 -2.924 -0.294", "Zn 3.386 0.029 -0.319", "Zn -3.386 0.029 -0.319", "Mg -1.640 -0.936 -2.852", "Mg 1.640 -0.936 -2.852", "Zn 0.000 1.917 -2.855", "O 0.000 -3.718 0.308", "O 3.248 1.880 0.301", "O -3.248 1.880 0.301", "O -1.630 -2.792 -2.242", "O 1.630 -2.792 -2.242", "O -1.632 2.827 -2.247", "O 1.632 2.827 -2.247", "O 3.261 -0.016 -2.282", "O -3.261 -0.016 -2.282"], "other_forms": [{"energy_over_it_eV": 0.08, "site": "Zn site, beside 4 O", "point_group": "m", "keeps_the_site's_symmetry": true, "dopant's_move_ang": 0.18, "bonds_ang": ["O 1.953", "O 2.037", "O 2.037", "O 2.072", "O 2.115"]}], "notes": ["Another site or form lies close, and the other methods might prefer it."]}, "lattice_strain": {"method": "r²SCAN in VASP 6.6.1 (our patched build): the doped cell's stress, less the undoped cell's and corrected for the plane waves' cutoff and the forces left on its atoms, over the host's stiffness. This is the strain that would free the cell, to first order, averaged over the dopant's orientations. It includes the free carriers' own effect. The bands below are at the undoped lattice, and the gap's further change is the undoped host's under this strain, in r²SCAN.", "known_error": "Against measured lattices, for 17 dopants in Si, Ge, diamond, GaAs, GaSb and two oxides, the median error in the strain over the dopants' density was 0.25 Å³, or 9%, with every sign right, which passed our check. In those oxides, Nb's in SrTiO₃ was 1% too large, and Sn's in In₂O₃ 37% too small. It has no layered host.", "mean_linear_strain_percent": 0.384, "by_axis_percent": {"along a": 0.467, "along b": 0.582, "along c": 0.101}, "linear_strain_over_the_dopants'_density_ang3": 5.79, "gap's_further_change_eV": -0.032}, "bands": {"method": "Each method is a self-consistent run in VASP 6.6.1 (our patched build) on the structure above, with a Gaussian smearing of 0.08 eV and no spin–orbit coupling. Our own script unfolds its orbitals by projecting them on the host's Bloch states. A doped cell's band edge is where most of the weight of the host's edge state has gone, so the dopant's own states may lie in the gap beyond it. Where the dopant splits degenerate states, an edge or valley is the mean of those that fold onto one k-point of the cell. Changes are from the same cell with no dopant, and an edge's own shift is against the mean potential at the cores of the host's atoms beyond the dopant's neighbours. A share on an atom is that of the weight within all the atoms' spheres. Carriers count as free where over half of their orbital (or 35%, if that gives a whole number of them) lies on the host's few states nearest the edge, or nearly all on its nearest dozen, and the edge itself holds some. Two filled orbitals that share one such state evenly count as one. The plane waves reach 430 eV, with the PAW files Mg_GW, O_GW, Zn_GW and Zr_sv. The undoped host's Fermi surface for that many carriers comes from fine k-meshes of its primitive cell, in the same method, at 0 K, and gives the rigid bands' values. The unfolded band's shift and slope at one pair of k-points then give the values with the dopant, and those with the same carriers in a uniform background in its place. Those points lie away from the array's Bragg planes, on HSE06's surface for the nearest of 0.5, 1, 2 or 3 carriers in the cell. An ordered array also slows an orbital just by mixing in the host's states that it folds nearby, as a random alloy wouldn't. So the slope is divided by that which the same mixture of up to 14 of the nearest would have in the rigid bands. The Fermi level and the edges keep the array's repulsion between those states, except among nearly level ones, whose mean is taken. The optical mass is ne²/ε₀ωp², with ωp unscreened, so a measured plasma edge lies lower by about √ε∞. It has no enhancement by phonons. None of these functionals has the carriers' dynamical screening, which narrows a real doped crystal's gap, and only the hybrid has part of their exchange. The absorption edge is the lowest vertical transition that the carriers don't block, whether or not it's allowed, with no excitons or band tails. The band that holds no carriers is taken to shift as its edge does. The array folds host states near the conduction edge onto each other, and the dopant's self-consistent potential mixes them. The scattering potential is the root-mean-square matrix element between those that first become nearly level, about 0.78 eV from the edge and 0.56 Å⁻¹ apart, times the cell's volume. Where a second band is nearly level at the same wavevector, the mean includes the element with it too, which may be zero by symmetry. In the Born approximation the rate of scattering between them goes as its square. It isn't a mobility, and says nothing of scattering between other states. It's left out where the dopant mixes them strongly with further levels. Levels are from the doped cell's valence edge, and their ranges are over the k-points that were run. The dopant's own are the states with over a quarter of their weight on it, within the energies that were looked at.", "known_error": "The masses missed our check against measured plasma energies: for 10 pairs of host and dopant, HSE06's median error was 32%, and the meta-GGAs' 19 to 34%. In HSE06, Mo in In₂O₃ got no mass, and counts as a miss. P in Ge was within 1%, Sn in In₂O₃ about 10% too light, C in GaAs 45% too heavy, and Nb in SrTiO₃ 65% too light. Two labs' masses for Al in ZnO themselves differ by a factor of 1.8. The rise of the absorption edge, or of the Fermi level over the valence edge, missed our check: for 10 donors in oxides and GaN, HSE06's was always above the measured one, by a median of 0.24 eV, or 82%, and the meta-GGAs' by 0.23 to 0.29 eV. It had the right order in 39 of the 41 pairs of one lab's samples that differ by over 0.05 eV. The gap's narrowing by carriers missed our check: for Si in β-Ga₂O₃ and Zn in GaAs, HSE06 gave only about 12% of that inferred from measurements, and the meta-GGAs about 5%. In our tests on F in ZnO and Al in Si, a cutoff of 620 eV with finer grids moved the meta-GGAs' change of gap, Fermi level and mass by at most 1%. For Al in 54 atoms of Si, a finer k-mesh moved HSE06's by 3%, 1% and under 1%. The array's shape matters. For 147 dopants in two shapes of cell, scaled to one concentration, r²SCAN's change of gap differed by a median of 0.012 eV (28% of it), and for one in ten by over 0.04 eV, or more than its own size. Between two shapes of cell, for 120 donors and acceptors in r²SCAN, the dopant's effect on the Fermi level differed by a median of 0.006 eV (2% of its depth), and for one in ten by over 0.04 eV (9%). Its effect on the mass differed by under 4% of the mass for nine in ten.", "r²SCAN, a meta-GGA": {"k_mesh": "3×3×3, through Γ", "spin": "It was run without spin.", "outcome": "Each dopant gives 2 free electrons to the host's conduction band, or 1.3×10²¹ cm⁻³.", "undoped_gap_eV": 2.659, "gap_change_eV": -0.044, "conduction_edge": {"shift_eV": -0.052, "weight_kept_percent": 96, "on_the_dopant_percent": 0.7}, "valence_edge": {"shift_eV": -0.007, "weight_kept_percent": 90, "on_the_dopant_percent": 0.0, "split_between": [{"shift_eV": -0.097, "weight_percent": 31}, {"shift_eV": 0.061, "weight_percent": 53}]}, "free_electrons": {"with_the_dopant": {"fermi_level_above_the_conduction_edge_eV": 1.086, "fermi_level_above_the_valence_edge_eV": 3.7, "absorption_edge's_rise_eV": 1.052, "optical_mass_in_electron_masses": 0.512, "unscreened_plasma_energy_eV": 1.89}, "undoped_in_a_uniform_background": {"gap_change_eV": -0.03, "fermi_level_above_the_conduction_edge_eV": 1.101, "absorption_edge's_rise_eV": 1.082, "optical_mass_in_electron_masses": 0.504, "unscreened_plasma_energy_eV": 1.9}, "undoped_with_rigid_bands": {"fermi_level_above_the_conduction_edge_eV": 1.096, "absorption_edge's_rise_eV": 1.106, "optical_mass_in_electron_masses": 0.505, "optical_mass_by_axis": {"along a": 0.496, "along b": 0.516, "along c": 0.505}, "unscreened_plasma_energy_eV": 1.9, "states_at_the_fermi_level_per_eV_cm3": 2.3e+21}, "rigid_bands'_change_with_spin_orbit_coupling": {"fermi_level's_depth_eV": 0.0, "optical_mass_percent": 0}}, "band_at_the_fermi_surface": {"slope_over_the_undoped_band's": 0.99, "with_only_the_seven_nearest_put_down_to_the_array": 0.98, "with_the_array's_own_slowing": 0.92, "weight_kept_percent": 92, "on_the_dopant_percent": 0.7, "mostly_in_its_shell": "d", "on_the_replaced_atom_when_undoped_percent": 1.0}, "scattering_potential_for_electrons_eV_ang3": 120.0, "dopant's_own_levels": [{"shell": "d", "lies": "in the conduction band", "mean_eV": 4.65, "range_eV": [4.55, 4.7], "filled_percent": 0, "on_the_dopant_percent": 68}, {"shell": "d", "lies": "in the conduction band", "mean_eV": 5.52, "range_eV": [5.39, 5.93], "filled_percent": 0, "on_the_dopant_percent": 44}], "energies_looked_at_eV": [-1.1, 6.1], "notes": ["The dopant's effect on the Fermi level's depth is uncertain, as another method's note shows."]}, "TASK, a meta-GGA made for band gaps": {"k_mesh": "3×3×3, through Γ", "spin": "It was run without spin.", "outcome": "Each dopant gives 2 free electrons to the host's conduction band, or 1.3×10²¹ cm⁻³.", "undoped_gap_eV": 3.782, "gap_change_eV": -0.116, "conduction_edge": {"shift_eV": -0.12, "weight_kept_percent": 96, "on_the_dopant_percent": 0.8}, "valence_edge": {"shift_eV": -0.004, "weight_kept_percent": 90, "on_the_dopant_percent": 0.0, "split_between": [{"shift_eV": -0.074, "weight_percent": 31}, {"shift_eV": 0.054, "weight_percent": 53}]}, "free_electrons": {"with_the_dopant": {"fermi_level_above_the_conduction_edge_eV": 1.018, "fermi_level_above_the_valence_edge_eV": 4.684, "absorption_edge's_rise_eV": 0.91, "optical_mass_in_electron_masses": 0.521, "unscreened_plasma_energy_eV": 1.87}, "undoped_in_a_uniform_background": {"gap_change_eV": -0.094, "fermi_level_above_the_conduction_edge_eV": 1.033, "absorption_edge's_rise_eV": 0.947, "optical_mass_in_electron_masses": 0.51, "unscreened_plasma_energy_eV": 1.89}, "undoped_with_rigid_bands": {"fermi_level_above_the_conduction_edge_eV": 1.021, "absorption_edge's_rise_eV": 1.029, "optical_mass_in_electron_masses": 0.515, "optical_mass_by_axis": {"along a": 0.502, "along b": 0.531, "along c": 0.513}, "unscreened_plasma_energy_eV": 1.88, "states_at_the_fermi_level_per_eV_cm3": 2.3e+21}}, "band_at_the_fermi_surface": {"slope_over_the_undoped_band's": 0.99, "with_only_the_seven_nearest_put_down_to_the_array": 0.98, "with_the_array's_own_slowing": 0.88, "weight_kept_percent": 89, "on_the_dopant_percent": 1.1, "mostly_in_its_shell": "d", "on_the_replaced_atom_when_undoped_percent": 1.1}, "scattering_potential_for_electrons_eV_ang3": 150.0, "dopant's_own_levels": [{"shell": "d", "lies": "in the conduction band", "mean_eV": 5.24, "range_eV": [5.13, 5.4], "filled_percent": 0, "on_the_dopant_percent": 76}, {"shell": "d", "lies": "in the conduction band", "mean_eV": 6.32, "range_eV": [6.18, 6.56], "filled_percent": 0, "on_the_dopant_percent": 49}], "energies_looked_at_eV": [-1.1, 7.2], "notes": ["The dopant's effect on the Fermi level's depth is uncertain. Against the uniform background it's -0.01 eV by the sampled k-points, but -0.05 eV by the two cells' own k-meshes, of a depth of 1.02 eV."]}, "LAK, a meta-GGA made for gaps and bonding": {"k_mesh": "3×3×3, through Γ", "spin": "It was run without spin.", "outcome": "Each dopant gives 2 free electrons to the host's conduction band, or 1.3×10²¹ cm⁻³.", "undoped_gap_eV": 2.854, "gap_change_eV": -0.033, "conduction_edge": {"shift_eV": -0.04, "weight_kept_percent": 96, "on_the_dopant_percent": 0.8}, "valence_edge": {"shift_eV": -0.006, "weight_kept_percent": 90, "on_the_dopant_percent": 0.0, "split_between": [{"shift_eV": -0.093, "weight_percent": 31}, {"shift_eV": 0.064, "weight_percent": 52}]}, "free_electrons": {"with_the_dopant": {"fermi_level_above_the_conduction_edge_eV": 1.073, "fermi_level_above_the_valence_edge_eV": 3.893, "absorption_edge's_rise_eV": 1.047, "optical_mass_in_electron_masses": 0.512, "unscreened_plasma_energy_eV": 1.89}, "undoped_in_a_uniform_background": {"gap_change_eV": -0.011, "fermi_level_above_the_conduction_edge_eV": 1.087, "absorption_edge's_rise_eV": 1.084, "optical_mass_in_electron_masses": 0.504, "unscreened_plasma_energy_eV": 1.9}, "undoped_with_rigid_bands": {"fermi_level_above_the_conduction_edge_eV": 1.084, "absorption_edge's_rise_eV": 1.092, "optical_mass_in_electron_masses": 0.505, "optical_mass_by_axis": {"along a": 0.496, "along b": 0.513, "along c": 0.505}, "unscreened_plasma_energy_eV": 1.9, "states_at_the_fermi_level_per_eV_cm3": 2.3e+21}}, "band_at_the_fermi_surface": {"slope_over_the_undoped_band's": 0.99, "with_only_the_seven_nearest_put_down_to_the_array": 0.98, "with_the_array's_own_slowing": 0.92, "weight_kept_percent": 92, "on_the_dopant_percent": 0.7, "mostly_in_its_shell": "d", "on_the_replaced_atom_when_undoped_percent": 1.0}, "scattering_potential_for_electrons_eV_ang3": 130.0, "dopant's_own_levels": [{"shell": "d", "lies": "in the conduction band", "mean_eV": 4.72, "range_eV": [4.64, 4.81], "filled_percent": 0, "on_the_dopant_percent": 71}, {"shell": "d", "lies": "in the conduction band", "mean_eV": 5.62, "range_eV": [5.54, 5.84], "filled_percent": 0, "on_the_dopant_percent": 49}], "energies_looked_at_eV": [-1.1, 6.3], "notes": ["The dopant's effect on the Fermi level's depth is uncertain, as another method's note shows."]}, "no_result": {"HSE06": "It wasn't run in this cell."}, "agreement": "The methods agree on the number of free carriers. At the undoped lattice the gap narrows in r²SCAN, TASK and LAK. Against the rigid bands', the optical mass changes by no more than 8% in r²SCAN, TASK and LAK."}, "run_times": ["PBEsol relaxation of a doped cell in VASP, 12 runs (32 to 64 atoms): 222 to 1,746 s each on 8 vCPUs (AMD EPYC, Intel Xeon).", "r²SCAN relaxation of a doped cell in VASP, 11 runs (32 to 128 atoms): 584 to 9,654 s each on 32 vCPUs (AMD EPYC, Intel Xeon).", "r²SCAN bands of the doped cell in VASP (128 atoms): 1,128 s on 32 vCPUs (AMD EPYC).", "r²SCAN bands of the undoped cell in VASP (128 atoms): 1,455 s on 32 vCPUs (AMD EPYC).", "r²SCAN bands of the undoped cell with carriers in a uniform background in VASP (128 atoms): 1,811 s on 32 vCPUs (Intel Xeon).", "TASK bands of the doped cell in VASP (128 atoms): 1,822 s on 32 vCPUs (AMD EPYC).", "TASK bands of the undoped cell in VASP (128 atoms): 2,196 s on 32 vCPUs (AMD EPYC).", "TASK bands of the undoped cell with carriers in a uniform background in VASP (128 atoms): 2,818 s on 32 vCPUs (Intel Xeon).", "LAK bands of the doped cell in VASP (128 atoms): 4,270 s on 32 vCPUs (AMD EPYC).", "LAK bands of the undoped cell in VASP (128 atoms): 1,495 s on 32 vCPUs (AMD EPYC).", "LAK bands of the undoped cell with carriers in a uniform background in VASP (128 atoms): 2,332 s on 32 vCPUs (AMD EPYC).", "r²SCAN stress of the doped cell in VASP (128 atoms): 1,566 s on 32 vCPUs (AMD EPYC).", "r²SCAN stress of the undoped cell in VASP (128 atoms): 3,729 s on 32 vCPUs (AMD EPYC)."]}